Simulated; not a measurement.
{"property": "adsorption energy beyond DFT", "adsorbate": "SiCl4", "adsorbate_name": "silicon tetrachloride", "adsorbate_formula": "Cl4Si", "surface": "a free monolayer of WSe₂", "series": ["Adsorption of the chlorosilanes on a free monolayer of WSe₂, changing the number of Cl", "Adsorption of the methylchlorosilanes on a free monolayer of WSe₂, changing the number of Cl", "Adsorption of the compounds SiX4 on a free monolayer of WSe₂, changing the ligands", "Adsorption of the compounds MCl4 on a free monolayer of WSe₂, changing the central atom M", "Adsorption of SiCl4 on layered materials, changing the material"], "definition": "The energy of the slab with one adsorbate, less those of the relaxed clean slab and the free adsorbate, so that a negative one means binding. It has no zero-point, thermal or spin–orbit term.", "slab": "The sheet has the bulk crystal's lattice, and one atom is held so that it can't drift. Its cell has 32 Se and 16 W, and one adsorbate on one side, which is 0.66 per nm².", "structures": "A value beyond DFT is from single points on r²SCAN+rVV10's lattice and structures, and not at its own minimum. The structure with the adsorbate is the lowest found in which it stays whole, from poses that learned potentials proposed. No atom of it is within bonding distance of the surface, and it has no ordinary hydrogen bond.", "methods": {"RPA": "Exact exchange and the RPA's correlation on PBEsol's orbitals, with PAW, cutoffs of 570 eV for the orbitals and 200 eV for the response, and the DFT code's own corrections for that cutoff and for the mesh. It takes the whole slab, without spin, in a cell 20 Å high, with the k-point (0.5, 0.5), and the free adsorbate in a box. rSE adds renormalised single excitations.", "the functionals": "Plane-wave PAW DFT, with a dipole correction and Gaussian smearing of 0.01 eV, extrapolated to none. r²SCAN+rVV10 relaxed the slabs at a cutoff of 570 eV with a shifted 2×2 mesh. rev-vdW-DF2, RPBE-D3, HSE06-D3 and ωB97M-V are self-consistent single points on those structures, at 510 eV (570 for ωB97M-V). D3 is the dftd3 library's, with zero damping for RPBE and Becke–Johnson damping for HSE06. The free adsorbate is in a box, at Γ. The DFT code's cutoffs are the middle of a smooth edge, and its single points have its search for lower electronic states. The slab's runs have no spin, and that with the adsorbate was tested for a magnetic state."}, "known_errors": {"beyond DFT": "This sort of face and adsorbate is unchecked against measurements. In 76 adsorptions on covalent faces, mostly weak ones (with a median of 0.4 eV), correcting a cluster to CCSD(T) moved RPA+rSE by 0.03 eV (6%) on average, and the RPA alone lay 0.09 eV (17%) from the result. In tests of convergence alone, a finer mesh or a higher response cutoff moved the RPA by 0.01 eV (1%) on average.", "the functionals": "Against 9 measured energies of hydrocarbons, N₂ and CO on graphite or graphene, r²SCAN+rVV10 passed our check. It missed them by 0.01 eV on average (3% of their mean), and changes between like cases by 0.02 eV (7%). The other methods' errors in the energies were 6% in rev-vdW-DF2 and 6% in RPBE-D3. None of those adsorbates had Cl or Si, so this case counts as unchecked. In 76 adsorptions of molecules on silicon and, less often, its oxide and nitride, mostly weak ones, the mean differences from our values corrected to CCSD(T) were 8% (0.05 eV) for r²SCAN+rVV10, 10% for rev-vdW-DF2, 12% for ωB97M-V, 15% for RPBE-D3 and 17% for HSE06-D3. In 70 random cases, two searches that were at least as thorough as this one differed by over 0.05 eV in five (by up to 1.2 eV, or about 50%), and in a sixth only one of them found a minimum with the molecule whole. So a lower structure is missed in a few per cent or more. In 25 cases, 1.3 to 2 times the area moved the energy by 0.02 eV on average (1%), and 0.19 at most. In 27 cases on nine crystalline faces, a slab half as thick again moved it by 0.01 eV on average (1%) and 0.08 at most, but on rutile TiO₂(110) the thickness moved it by up to 0.3 eV (12%)."}, "adsorption_energy_eV": {"RPA+rSE": -0.37, "RPA": -0.33, "r²SCAN+rVV10": -0.38, "rev-vdW-DF2": -0.35, "RPBE-D3": -0.46, "HSE06-D3": -0.67, "ωB97M-V": -0.48}, "agreement": "All the methods agree on the sign.", "parts_of_RPA+rSE_eV": {"without_correlation": 0.36, "RPA_correlation": -0.69, "single_excitations": -0.04}, "structure": {"about": "In Å, from the slab's nearest atom, with z along the outward normal.", "cell_ang": [[13.2, 0.0, 0.0], [-6.6, 11.431, 0.0], [0.0, 0.0, 24.0]], "adsorbate": ["Si 3.29 1.87 4.01", "Cl 4.95 0.92 3.34", "Cl 1.64 0.92 3.33", "Cl 3.29 1.85 6.03", "Cl 3.30 3.78 3.35"], "nearest_atoms_of_the_slab": ["Se 0.00 0.00 0.00", "Se 3.30 0.00 0.00", "Se 6.60 0.00 0.00", "Se 1.65 2.86 0.00", "Se 4.95 2.86 0.00", "Se 3.30 5.72 0.00", "W 1.65 0.95 -1.66", "W 4.95 0.95 -1.66", "W 3.30 3.81 -1.66", "Se 1.65 -2.86 0.00"]}, "run_times": ["the RPA on PBEsol's orbitals, in the DFT code, 2 runs (48 to 53 atoms): 58 to 62 s each on one H200.", "the RPA on PBEsol's orbitals, for the free adsorbate, in the DFT code (5 atoms): 21 s on one H100."]}